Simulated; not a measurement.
{"formula": "Ba4PdTaO8", "space_group": "Cmmm", "property": "surface energy and band edges", "of": {"face": "(0 1 0)", "termination": "2 O, with 2 Ba at 0.14 Å beneath it as cut"}, "method": {"name": "r²SCAN on a slab, with HSE06 for the band edges that are marked so", "program": "dft", "known_error": "Magnets with a gap are untested, and on ten faces of other crystals ionisation energies were on average 0.8 eV too low in r²SCAN and 0.4 eV off in HSE06, and up to 1.7 and 1.1 too low."}, "notes": ["The slab was started in the crystal's magnetic order, and no other was tried at the face.", "The moments are sizes, for each element's outermost atoms, however deep those lie. Each is within a sphere whose radius is about 0.4 of its atom's shortest bond, so a change in that bond at the face changes the value by that alone.", "The cut breaks 11.7 Ba–O (2.62 to 2.68 Å) bonds per nm², for the two new faces together.", "The slab's atoms weren't shaken in DFT, so any distortion that orders the orbitals at the face may have been missed. In our tests with a U on six faces whose ions have a choice of orbitals, shaking lowered two surface energies, by 12 and 23%.", "The slab is bare and stoichiometric. A learned potential (PET-OMat) chose its cut and starting positions, from which r²SCAN relaxed it, with its middle held. A reconstruction may have been missed.", "The values leave out spin–orbit coupling.", "The remaining notes are on the crystal's structure and ground state.", "r²SCAN can choose the wrong magnetic order, or give one to a crystal that really has none."], "caution": "The crystal's structure or ground state is in some doubt; see the notes after the results.", "values": {"surface_energy_J_per_m2": 0.53, "ionisation_energy_eV": 2.55, "electron_affinity_eV": 1.61, "ionisation_energy_hse06_eV": 3.46, "electron_affinity_hse06_eV": 1.1, "gap_at_face_eV": 0.94, "tensile_surface_stress_averaged_over_directions_N_per_m": 1.6, "outer_atoms_move_out_from_slab_middle_A": {"O": -0.01}, "moment_within_spheres_of_topmost_atoms_μB": {"Pd": 0.59}, "their_moment_within_spheres_in_the_crystal_μB": {"Pd": 0.58}}, "structure": {"cell": {"a": 5.856, "b": 13.178, "c": 5.847}, "sites": [["Ba", "4i", 0, 0.3546, 0], ["Ba", "4j", 0, 0.1434, 0.5], ["Pd", "2a", 0, 0, 0], ["Ta", "2c", 0.5, 0, 0.5], ["O", "4i", 0, 0.1561, 0], ["O", "4j", 0, 0.3468, 0.5], ["O", "8o", 0.2615, 0, 0.2614]], "relaxed_in": "r²SCAN", "starting_structure": "a calculated one, made by putting other elements into a structure from the Materials Project or the Crystallography Open Database and relaxing it with the learned potential PET-OMat", "slab": {"atoms": 84, "thickness_A": 19.8, "surface_cell": {"a": 5.85, "b": 11.71, "gamma": 90.0}}}, "ground_state": {"method": "r²SCAN", "program": "dft", "energy_above_hull_meV_per_atom": 11, "magnetic_order": "antiferromagnetic"}, "notes_on_the_results": {"notes": ["The remaining notes are on the crystal's structure and ground state.", "Without a U, the gap in r²SCAN of a compound with moments on an open d shell can be several times too narrow."]}, "run_times": {"this_property": ["The learned potential PET-OMat, first guess at the structure, which DFT may not use (28 atoms): 13 s on 4 vCPUs (Intel Xeon).", "The learned potential PET-OMat, screening and relaxations of candidate slabs, 4 runs: from 78 s (at most 96 atoms, 1 face) to 8.7 min (at most 200 atoms, 6 faces) on 16 vCPUs, summing to 18 min.", "r²SCAN relaxation in a fixed cell (56 atoms, 8 k-points, spin-polarised, cell with vacuum, 5 steps): 63 s on 16 vCPUs (AMD EPYC).", "r²SCAN single point, 2 runs (spin-polarised): 57 s (28 atoms, 90 k-points) and 3.4 min (56 atoms, 15 k-points, cell with vacuum) on 4 vCPUs (Intel Xeon).", "r²SCAN relaxation in a fixed cell, 9 runs (spin-polarised, cell with vacuum): from 1.8 min (84 atoms, 6 k-points, 7 steps) to 12 min (140 atoms, 12 k-points, 7 steps) on 16 vCPUs (AMD EPYC), summing to 37 min.", "r²SCAN single point, 11 runs (spin-polarised): from 34 s (56 atoms, 6 k-points, cell with vacuum) to 14 min (140 atoms, 30 k-points, cell with vacuum) on 16 vCPUs (AMD EPYC), summing to 30 min.", "r²SCAN single point with band energies, 4 runs (spin-polarised): from 9 s (28 atoms, 18 k-points, bands at 1 k-point) to 4.6 min (112 atoms, 12 k-points, bands at 14 k-points, cell with vacuum) on 16 vCPUs (AMD EPYC), summing to 7.0 min.", "HSE06 single point with band energies (28 atoms, 18 k-points, bands at 9 k-points, spin-polarised): 52 s on 16 vCPUs (AMD EPYC).", "HSE06 single point, 3 runs (6 k-points, spin-polarised, cell with vacuum): from 4.9 min (56 atoms) to 19 min (84 atoms) on 16 vCPUs (AMD EPYC), summing to 33 min.", "Together these used 34 vCPU-hours.", "These runs were for 3 cuts of its faces together."]}}